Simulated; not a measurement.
{"formula": "LaYGa2", "space_group": "Fm-3m", "property": "Bader charges", "method": {"name": "r²SCAN, with Bader's analysis of the density", "program": "our DFT code", "known_error": "In our tests on over 100 crystals, our DFT code's and VASP's mean charges of an element differed by 0.01 e in the median, and by about 0.3 e at most, in perchlorates, where our DFT code's match a calculation with all the electrons."}, "notes": ["A Bader charge is not an oxidation state: in a salt it's usually smaller, and in an alloy it also counts how the atoms share the space.", "Our own script averages the atoms' charges, and gives any maximum of the density on a bond between two like atoms of a non-metal or metalloid to those atoms.", "Electrons between the atoms, as in an electride, count as an atom's unless the density has a maximum there."], "caution": "The crystal's structure or ground state is in some doubt; see the notes after the results.", "structure": {"cell": {"a": 7.346}, "sites": [["La", "4a", 0, 0, 0], ["Y", "4b", 0.5, 0.5, 0.5], ["Ga", "8c", 0.25, 0.25, 0.25]], "relaxed_in": "r²SCAN", "starting_structure": "a calculated one from the Alexandria database"}, "values": {"mean_charges_e": {"La": 1.16, "Y": 1.48, "Ga": -1.32}, "mean_basin_volumes_Å3": {"La": 23.9, "Y": 18.0, "Ga": 28.6}}, "ground_state": {"method": "r²SCAN", "program": "our DFT code", "energy_above_hull_meV_per_atom": 97, "magnetic_order": "none"}, "notes_on_the_results": {"notes": ["The remaining notes are on the crystal's structure and ground state.", "Another structure of this formula, one from OQMD in space group Amm2, lies 76 meV per atom below the crystal."]}, "run_times": {"this_property": ["Our DFT code, r²SCAN single point with Bader charges (4 atoms, 13×13×13 k-mesh): 13 s on 4 vCPUs (Intel Xeon)."]}}